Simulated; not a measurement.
{"subject": "Diffusion of one Ni adatom on fcc Co(111)", "series": ["Adatoms on fcc Co(111), in which the adatom changes", "Ni adatoms on metals' close-packed faces, in which the substrate's metal changes"], "substrate": "The cell has Co₆₄ and one adatom, in 10.06 × 10.06 Å at 60°, and is 21.9 Å high. It was cut from the fcc crystal (a = 3.557 Å in RPBE), with close-packed rows along x, and its lowest 32 atoms are held. In RPBE the slab's moments of over 0.3 μB are all parallel. The clean slab was relaxed in each semilocal method, also from one random shake, which found nothing lower by over 0.02 eV. No other reconstruction was tried, whatever the real face does.", "method": {"RPBE": "Plane-wave PAW in the DFT code, with a cutoff of 420 eV (the middle of a smooth one), 3 × 3 k-points centred on Γ, Gaussian smearing of 0.15 eV extrapolated to zero, and a dipole correction. Spin is collinear, with a free moment. Each site and saddle is converged to 0.03 eV/Å on DFT's own forces, and each saddle's DFT curvature along its path is negative or nearly zero, unless a doubt says otherwise. Forces had an SCF tolerance of 1e-6 eV an atom, which is looser than the default. Each energy had the default, and the program's search for lower electronic states. In a magnetic slab that search keeps the order of the slab's moments.", "r²SCAN+rVV10": "Converged in the same way at its own lattice constant (-1.5%), with a cutoff of 510 eV. RPBE's points didn't give its barriers, so it had a search of its own, from those paths.", "search": "The learned potential PET-OMat-S v1.0.0, corrected to this case's 12 RPBE points, proposed the structures. From 6 unlike places it found 2 sites and traced 2 paths between sites, and 4 exchanges with one surface atom, of which DFT followed the lowest if it came within about 0.6 eV of the hops. Every energy here is DFT's, but which sites a saddle joins, and the stability of each point in other directions, rest on that corrected potential. An exchange that DFT didn't follow can still end far below the adatom's lowest site.", "left_out": "The energies have no zero-point or thermal part, and no spin–orbit coupling. The cell is neutral, and the surface has no defects but those named."}, "known_errors": ["Against 87 measured barriers on flat faces, mostly of metals, r²SCAN+rVV10's median error is 26% (0.08 eV), more often too high than too low, which misses our mark of 20%. Between cases that share an adatom or a substrate and differ by over 0.1 eV, it has the right order in 169 of 186 pairs, with a mean error of 47% of the mean difference. The measurements have errors too, and those of different laboratories sometimes differ severalfold. On the 67 that all three have, the median errors are 25% in r²SCAN+rVV10, 26% in PBEsol and 19% in RPBE.", "Against 26 measured adsorption energies of metal atoms, nearly all on metals, r²SCAN+rVV10's median error is 26% (0.53 eV; always guessing the measured median gives 15%), and it binds too strongly in 21. That misses our mark of 10%.", "A harder search from other starts, begun on another potential, was made for 24 random cases of this sort. It changed none of 31 barriers by over 0.03 eV, and 2 more had a value in only one of the searches. Rearranged structures are only met by chance, and it met one over 0.1 eV below the usual search's lowest in 1 of those cases. In one its lowest site was 1.6 eV (20%) higher.", "In 15 random cases on flat metals, two more layers with a finer k-mesh and more vacuum changed barriers by a mean of 0.01 eV (2% of their mean size) and at most 0.03 eV, and adsorption energies by a mean of 0.04 eV (1% or less of their mean size) and at most 0.14 eV. In 1 case the larger cell gave no barrier. In one more the two cells' lowest sites were unlike structures, 2.8 eV apart.", "In 11 random cases on flat metals, a wider cell changed barriers by a mean of 0.01 eV (3% of their mean size) and at most 0.07 eV, and adsorption energies by a mean of 0.04 eV (1% of their mean size) and at most 0.11 eV. In one more the two cells' lowest sites were unlike structures, 1.1 eV apart."], "meanings": "An adsorption energy is from the clean slab and the free atom, and is negative where the atom binds. A barrier for hopping is the highest saddle on the lowest route that was found from the adatom's lowest site to a copy of it, less that site's energy. A structure counts as rearranged, and not as a site, if an atom of the slab has left its place, or if the adatom lies over 2 Å below where it would touch the slab from above (by covalent radii).", "energies_eV": {"barrier for hopping, in the easiest direction": {"RPBE": 0.138, "r²SCAN+rVV10": 0.067}, "adsorption energy": {"RPBE": -3.347, "r²SCAN+rVV10": -3.923}}, "rates_per_second": {"about": "At 25, 100, 250 and 400 °C, for crossing one copy of that saddle from the site that its barrier counts from, by transition-state theory with no tunnelling or recrossing. Every method takes RPBE's prefactors, which treat the adatom alone, on a held slab, as a quantum harmonic oscillator. The prefactors haven't been checked against measurements, and an error of 0.1 eV in a barrier changes a rate 49-fold at 25 °C and 5.6-fold at 400 °C.", "hopping, in the easiest direction": {"prefactor": "2.7e12, 2.7e12, 2.7e12, 2.7e12 (from vibrations of 3.1, 3.1 and 6.4 THz at the site, and 3.6 and 6.4 THz across the saddle)", "RPBE": "1.2e10, 3.7e10, 1.3e11, 2.5e11", "r²SCAN+rVV10": "2.0e11, 3.3e11, 6.0e11, 8.4e11"}}, "routes_in_RPBE": {"barrier for hopping, in the easiest direction": "Routes of this height span the whole plane. On the corrected potential one of them has 2 moves, of 1.5 and 1.5 Å, and advances by (2.5, 0.0) Å."}, "sites_and_saddles_in_RPBE": {"lowest site": {"place": "an hcp hollow (above an atom of the second layer)", "nearest_neighbours_A": "3 Co at 2.31", "height_over_the_clean_slab's_outermost_atom_A": 1.78, "most_displaced_atom_of_the_slab": "Co, by 0.06 Å", "adatom's_Bader_charge_e": -0.04, "adatom's_Hirshfeld_moment_muB_along_the_top_layer's": 0.95, "change_in_the_work_function_eV": -0.41, "atoms_around_the_adatom_A": "Ni 0.00 0.00 0.00; Co -1.30 0.75 -1.76; Co 1.30 0.75 -1.76; Co 0.00 -1.51 -1.76; Co 0.00 2.90 -1.76; Co -2.51 -1.45 -1.76; Co 2.51 -1.45 -1.76; Co 0.00 0.00 -3.74"}, "saddle of the hop": {"energy_over_the_lowest_site_eV": 0.138, "place": "0.2 Å from a bridge", "nearest_neighbours_A": "2 Co at 2.27, 1 Co at 2.59", "height_over_the_clean_slab's_outermost_atom_A": 1.81, "most_displaced_atom_of_the_slab": "Co, by 0.10 Å", "adatom's_Bader_charge_e": -0.03, "adatom's_Hirshfeld_moment_muB_along_the_top_layer's": 0.95, "change_in_the_work_function_eV": -0.43, "adatom's_rough_share_of_the_motion_along_the_path": 0.94, "atoms_around_the_adatom_A": "Ni 0.00 0.00 0.00; Co -1.34 -0.19 -1.83; Co 1.34 -0.19 -1.82; Co 0.00 1.95 -1.71; Co 0.00 -2.33 -1.74; Co -2.52 2.00 -1.80; Co 2.52 2.00 -1.80; Co 0.00 -0.92 -3.78; Co -2.52 -2.37 -1.80; Co 2.53 -2.37 -1.80; Co -1.26 1.27 -3.78; Co 1.26 1.27 -3.78"}, "other site 1": {"energy_over_the_lowest_site_eV": 0.113, "place": "an fcc hollow (above no atom of the second layer)", "nearest_neighbours_A": "3 Co at 2.33", "height_over_the_clean_slab's_outermost_atom_A": 1.82, "most_displaced_atom_of_the_slab": "Co, by 0.05 Å", "adatom's_Bader_charge_e": -0.03, "adatom's_Hirshfeld_moment_muB_along_the_top_layer's": 0.93, "change_in_the_work_function_eV": -0.43, "atoms_around_the_adatom_A": "Ni 0.00 0.00 0.00; Co -1.29 -0.74 -1.79; Co 1.29 -0.74 -1.79; Co 0.00 1.49 -1.79; Co 0.00 -2.90 -1.81; Co -2.51 1.45 -1.81; Co 2.51 1.45 -1.81; Co 0.00 -1.45 -3.80; Co -1.26 0.73 -3.80; Co 1.26 0.73 -3.80"}}, "in_the_other_searches": {"r²SCAN+rVV10": {"lowest site": {"place": "an fcc hollow (above no atom of the second layer)", "nearest_neighbours_A": "3 Co at 2.29", "size_of_the_adatom's_moment_muB": 1.16}, "saddle of the easiest hop": {"place": "a bridge", "nearest_neighbours_A": "2 Co at 2.22, 1 Co at 2.64, 1 Co at 2.65", "size_of_the_adatom's_moment_muB": 1.08}}}, "clean_surface": {"work_function_eV": {"RPBE": 4.82, "r²SCAN+rVV10": 5.2}, "top_layer's_d_band_centre_from_the_Fermi_level_eV": {"RPBE": {"Co": -1.34}}, "largest_Hirshfeld_moment_of_an_atom_muB": {"RPBE": 1.76, "r²SCAN+rVV10": 1.86}}, "free_atom": {"moment_muB": {"RPBE": 2.0, "r²SCAN+rVV10": 2.0}}, "run_times": ["r²SCAN+rVV10 relaxation of a bulk metal in the DFT code (1 atoms): 13 s on 8 vCPUs (AMD EPYC).", "r²SCAN+rVV10 relaxation of a clean slab (64 atoms): 470 s on 16 vCPUs (AMD EPYC).", "RPBE relaxation of a bulk metal in the DFT code (1 atoms): 6 s on 8 vCPUs (AMD EPYC).", "RPBE relaxation of a clean slab, 2 runs (64 atoms): 52 to 285 s each on 16 vCPUs (Intel Xeon).", "search for sites and paths on the learned potential PET-OMat-S v1.0.0 (65 atoms): 146 s on 8 vCPUs (AMD EPYC).", "RPBE single points that steer the search in the DFT code, 3 runs (65 atoms): 11 to 21 s each on one H100.", "search for sites and paths on the learned potential PET-OMat-S v1.0.0, corrected to the DFT points so far, 4 runs (65 atoms): 98 to 188 s each on 8 vCPUs (AMD EPYC, Intel Xeon).", "RPBE points that settle a minimum, and its search for lower states, in the DFT code, 2 runs (65 atoms): 28 to 49 s each on one H100.", "RPBE points that settle a saddle, and its search for lower states, in the DFT code (65 atoms): 30 s on one H100.", "RPBE single point of a clean slab, with the search for lower states, in the DFT code (64 atoms): 154 s on 16 vCPUs (AMD EPYC).", "RPBE states of a free atom in the DFT code (1 atoms): 18 s on 8 vCPUs (AMD EPYC).", "RPBE single points for the adatom's vibrations in the DFT code, 2 runs (65 atoms): 22 to 24 s each on one H100.", "r²SCAN+rVV10 single point of a clean slab, with the search for lower states, in the DFT code (64 atoms): 532 s on 16 vCPUs (Intel Xeon).", "r²SCAN+rVV10 states of a free atom in the DFT code (1 atoms): 150 s on 8 vCPUs (AMD EPYC).", "r²SCAN+rVV10 points that settle a minimum, and its search for lower states, in the DFT code, 2 runs (65 atoms): 35 s each on one H100.", "r²SCAN+rVV10 points that settle a saddle, and its search for lower states, in the DFT code (65 atoms): 57 s on one H100.", "r²SCAN+rVV10 single points that steer the search in the DFT code (65 atoms): 18 s on one H100."]}